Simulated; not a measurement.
{"formula": "Cs3UNp2S6", "space_group": "C2/m", "property": "orbital make-up of the electronic states", "method": {"name": "r²SCAN+rVV10, with Löwdin's projections of the states", "program": "our DFT code", "known_error": "In our tests on 61 crystals, our DFT code and VASP agreed within 0.05 eV on a centre and 1 point on a share nine times in ten, but another choice of orbitals often changes a share by 10 to 60% of itself, and typically moves a centre by 0.1 eV, or by 0.3 for an early metal's d and 0.7 for a metal's p."}, "notes": ["Our DFT code projects the states on free atoms' orbitals, made orthogonal by Löwdin's method, and our own script averages over energy, so counts and shares are approximate.", "A shell's centre is the mean energy of the middle 80% of its filled states, over all its element's atoms, and its marks are the means around their 10% and 90% points. Its count includes its share of the bonds, so a formally empty shell has one too.", "Energies are from the Fermi level, and states are counted down to −12 eV, or −17 for Cs 5p, U 6d, Np 6d and S 3p. A shell may have gaps between its marks, so its centre is a mean and needn't be a level. Weight in a distant band can pull a mark far out, and the centre too.", "In reality the 5f states of U and Np are much changed by spin–orbit coupling and by correlation, which are left out, so their figures are only a rough guide.", "Densities of states are of both spins, and are converged to about 5%, except beside narrow peaks and in dips. Those at the Fermi level are averaged over about 0.1 eV, so beside a steep edge they take in its tail.", "The empty d shell of Cs isn't projected on, though those of Ca, Sr and Ba are. So the other atoms' figures take in part of that weight, and can read up to about a fifth higher than they would beside one of those three.", "The rest of the states lies in shells that aren't named, such as most elements' outer s, or in no orbital, as between the atoms. Most metals' empty p shells aren't projected on, so their neighbours' counts and shares take in part of that weight.", "The d shells of U and Np are wide enough to take in part of the neighbours' states, so their weight in the filled states and at the Fermi level can be too high.", "These states are calculated without spin–orbit coupling, which would split Cs 5p.", "The remaining notes are on the crystal's structure and ground state.", "A partly filled 5f shell has several states in r²SCAN, and a calculation can end in one that is up to 0.1 eV per atom above the lowest, with another gap and another ranking of the magnetic orders.", "The ground state's moments on uranium and neptunium are the spins alone, without the orbital moments that spin–orbit coupling brings. The real moments on uranium and neptunium, and their order, may be quite different, or they may vanish.", "r²SCAN puts the filled 5f levels of uranium and neptunium too high and the empty ones too low, which can close a gap, and then makes its magnetic order unreliable.", "r²SCAN+rVV10 can give a metal moments that are too large, or that the real one lacks, and can choose the wrong order."], "caution": "The crystal's structure or ground state is in some doubt; see the notes after the results.", "structure": {"cell": {"a": 7.224, "b": 12.52, "c": 8.38, "beta": 106.67}, "sites": [["Cs", "2a", 0, 0, 0], ["Cs", "4g", 0, 0.3329, 0], ["U", "2d", 0, 0.5, 0.5], ["Np", "4h", 0, 0.1666, 0.5], ["S", "4i", 0.2302, 0, 0.6852], ["S", "8j", 0.2278, 0.3336, 0.6859]], "relaxed_in": "r²SCAN+rVV10", "starting_structure": "a calculated one from the Alexandria database"}, "values": {"filled_shells": {"Cs 5p": {"electrons_per_atom": 5.9, "centre_eV": -10.27, "lower_mark_eV": -10.8, "upper_mark_eV": -10.0}, "U 6d": {"electrons_per_atom": 2.0, "centre_eV": null, "lower_mark_eV": null, "upper_mark_eV": -2.7}, "U 5f": {"electrons_per_atom": 3.1, "centre_eV": -0.51, "lower_mark_eV": -2.8, "upper_mark_eV": -0.1}, "Np 6d": {"electrons_per_atom": 1.9, "centre_eV": null, "lower_mark_eV": null, "upper_mark_eV": -2.4}, "Np 5f": {"electrons_per_atom": 4.1, "centre_eV": -1.24, "lower_mark_eV": -2.7, "upper_mark_eV": -0.9}, "S 3p": {"electrons_per_atom": 4.8, "centre_eV": -3.76, "lower_mark_eV": -4.8, "upper_mark_eV": -3.0}}, "states_at_the_fermi_level_per_eV_per_atom": 0.13, "mean_states_per_eV_per_atom_in_ranges_from_the_fermi_level": {"−1.5 to 0 eV": 0.61, "−0.3 to 0 eV": 0.51, "0 to 0.3 eV": 0.076, "0 to 1.5 eV": 0.78}, "shares_at_the_fermi_level_percent": {"U 5f": 59, "Np 5f": 11, "Np 6d": 10, "S 3p": 9, "U 6d": 4, "the rest": 6}, "states_at_the_fermi_level_per_eV_per_atom_of_its_element": {"U 6d": 0.053, "U 5f": 0.89, "Np 6d": 0.078, "Np 5f": 0.084, "S 3p": 0.024}}, "ground_state": {"method": "r²SCAN+rVV10", "program": "our DFT code", "energy_above_hull_meV_per_atom": 0, "magnetic_order": "ferromagnetic", "kind_of_order_is_decided_in_this_method": false}, "notes_on_the_results": {"notes": ["Part of U 6d lies far down, among the s bands, which pull its lower mark down to −13.5 eV, and can pull its centre too, which comes out at −5.39 eV, so neither is given as a value.", "Part of Np 6d lies far down, among the s bands, which pull its lower mark down to −13.5 eV, and can pull its centre too, which comes out at −5.28 eV, so neither is given as a value.", "Within 1.5 eV of the Fermi level the density of states, per eV and atom and averaged over about 0.1 eV, is highest (1.97) at −1.25 eV. It stays above half of that from −1.33 to −1.12 eV. Unaveraged, it is under 0.002, as in a gap or a very light band, from about −0.72 to −0.42 eV.", "The remaining notes are on the crystal's structure and ground state.", "The magnetic order is undecided, since an order that lay near or below parallel spins in rougher runs has no final run on this structure.", "The ground state's bands, in r²SCAN+rVV10, touch or overlap only slightly, and that functional can close a real gap.", "Spin–orbit coupling takes the ground state's density of states at the Fermi level from 0.13 to 0.18 per eV per atom."]}, "run_times": {"this_property": ["Our DFT code, r²SCAN+rVV10 single point with density of states, with its SCF unconverged (24 atoms, 75 k-points, 432-point k-mesh for the density of states, spin-polarised): 20 min on 16 vCPUs (Intel Xeon).", "Our DFT code, r²SCAN+rVV10 single point with density of states (24 atoms, 75 k-points, 432-point k-mesh for the density of states, spin-polarised): 47 min on 32 vCPUs (Intel Xeon).", "Together these used 31 vCPU-hours."]}}